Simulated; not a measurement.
{"formula": "BaHAsO4·H2O", "space_group": "Pbca", "property": "orbital make-up of the electronic states", "method": {"name": "r²SCAN, with Löwdin's projections of the states", "program": "our DFT code", "known_error": "In our tests on 61 crystals, our DFT code and VASP agreed within 0.05 eV on a centre and 1 point on a share nine times in ten, but another choice of orbitals often changes a share by 10 to 60% of itself, and typically moves a centre by 0.1 eV, or by 0.3 for an early metal's d and 0.7 for a metal's p."}, "notes": ["Our DFT code projects the states on free atoms' orbitals, made orthogonal by Löwdin's method, and our own script averages over energy, so counts and shares are approximate.", "A shell's centre is the mean energy of the middle 80% of its filled states, over all its element's atoms, and its marks are the means around their 10% and 90% points. Its count includes its share of the bonds, so a formally empty shell has one too.", "What a shell has below the lowest energy that is counted, as in the 2s bands of N, O and F, is left out, so its count can be short.", "Energies are from the valence-band top, and states are counted down to −12 eV, or −17 for Ba 5p and As 4s. A shell may have gaps between its marks, so its centre is a mean and needn't be a level. Weight in a distant band can pull a mark far out, and the centre too.", "The shares of the highest filled and the lowest empty state are means over any states that are degenerate with them. Those within 0.3 eV can differ, since a flatter band nearby can outweigh that state.", "The empty d shell of Ba is projected on for the shares, and not for the counts.", "The d shell of Ba is wide enough to take in part of the neighbours' states, so its weight in the filled states can be too high.", "These states are calculated without spin–orbit coupling, which would split Ba 5p.", "The remaining notes are on the crystal's structure and ground state.", "The gap in r²SCAN is typically 20 to 30% too narrow, by our tests."], "caution": "Some of these results are doubtful; see the notes after them.", "values": {"filled_shells": {"Ba 5p": {"electrons_per_atom": 5.9, "centre_eV": -9.71, "lower_mark_eV": -9.9, "upper_mark_eV": -8.5}, "H 1s": {"electrons_per_atom": 0.4, "centre_eV": -6.28, "lower_mark_eV": -7.9, "upper_mark_eV": -3.3}, "As 4s": {"electrons_per_atom": 0.5, "centre_eV": -7.78, "lower_mark_eV": -9.0, "upper_mark_eV": -5.6}, "As 4p": {"electrons_per_atom": 1.2, "centre_eV": -3.95, "lower_mark_eV": -6.3, "upper_mark_eV": -2.4}, "O 2p": {"electrons_per_atom": 5.1, "centre_eV": -2.1, "lower_mark_eV": -6.3, "upper_mark_eV": -0.3}}, "shares_within_0.3_eV_of_the_valence_band_top_percent": {"O 2p": 97, "Ba 5d": 1, "the rest": 2}, "shares_within_0.3_eV_of_the_conduction_band_bottom_percent": {"O 2p": 16, "As 4s": 14, "H 1s": 7, "Ba 5d": 2, "the rest": 61}, "shares_of_the_highest_filled_state_percent": {"O 2p": 97, "Ba 5d": 1, "the rest": 2}, "shares_of_the_lowest_empty_state_percent": {"O 2p": 14, "As 4s": 13, "H 1s": 6, "Ba 5d": 2, "the rest": 65}}, "structure": {"cell": {"a": 7.811, "b": 8.729, "c": 14.625}, "sites": [["Ba", "8c", 0.1383, 0.1847, 0.0826], ["H", "8c", 0.0471, 0.6745, 0.6329], ["H", "8c", 0.0951, 0.5992, 0.7277], ["H", "8c", 0.2747, 0.2548, 0.3081], ["As", "8c", 0.1513, 0.0602, 0.3866], ["O", "8c", 0.0089, 0.6616, 0.0667], ["O", "8c", 0.0913, 0.6107, 0.8453], ["O", "8c", 0.1196, 0.5964, 0.6617], ["O", "8c", 0.183, 0.5565, 0.4589], ["O", "8c", 0.2135, 0.1609, 0.2872]], "relaxed_in": "r²SCAN", "starting_structure": "a measured one from the Crystallography Open Database"}, "ground_state": {"method": "r²SCAN", "program": "our DFT code", "energy_above_hull_meV_per_atom": 0, "magnetic_order": "none"}, "notes_on_the_results": {"notes": ["The highest energy at which Ba 5p holds most of the states is −9.55 eV, and the next band begins 1.05 eV above that.", "The rest of the states lies in shells that aren't named, such as most elements' outer s, or in no orbital, as between the atoms. At the conduction-band bottom it is so large that the named shells are a poor description. Most metals' empty p shells aren't projected on, so their neighbours' counts and shares take in part of that weight."]}, "run_times": {"this_property": ["Our DFT code, r²SCAN single point with density of states, 2 runs (80 atoms, 36 k-points, 196-point k-mesh for the density of states): 3.3 to 4.3 min each on 16 vCPUs (Intel Xeon).", "Of these, the runs added for the analysis of the shells (methods run: r²SCAN) used 53 vCPU-minutes.", "Of these, the runs added for the analysis of the band edges (methods run: r²SCAN) used 69 vCPU-minutes.", "A calculation may also rest on runs that weren't added for it."]}}